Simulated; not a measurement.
{"formula": "Rb5ICl4", "space_group": "C2/m", "property": "band gap", "method": {"name": "HSE06, without phonons or spin–orbit coupling, but for the values that name the coupling", "program": "dft"}, "notes": ["The change that spin–orbit coupling makes to the gap is from HSE06 made self-consistent with it."], "values": {"band_gap_eV": 5.03, "gap_type": "direct", "valence_top_at": "Γ", "conduction_bottom_at": "Γ", "least_direct_gap_eV": 5.03, "band_gap_with_spin_orbit_eV": 4.84, "least_direct_gap_with_spin_orbit_eV": 4.84}, "structure": {"cell": {"a": 15.664, "b": 4.738, "c": 11.604, "beta": 119.38}, "sites": [["Rb", "2a", 0, 0, 0], ["Rb", "4i", 0.2053, 0, 0.8178], ["Rb", "4i", 0.3868, 0, 0.6108], ["I", "2c", 0, 0, 0.5], ["Cl", "4i", 0.2044, 0, 0.291], ["Cl", "4i", 0.4055, 0, 0.1015]], "relaxed_in": "r²SCAN+rVV10", "starting_structure": "a calculated one from the Alexandria database"}, "ground_state": {"method": "r²SCAN+rVV10", "program": "dft", "energy_above_hull_meV_per_atom": 18, "band_gap_eV": 4.43, "band_gap_with_spin_orbit_eV": 4.25, "magnetic_order": "none"}, "notes_on_the_results": {"on_the_method": {"known_error": "In our tests on ten ionic halides to which it gave 4 to 6 eV, HSE06 was 1.1 to 2.6 eV narrower than the measured band gap."}}, "run_times": {"this_property": ["HSE06 single point with band energies (10 atoms, 24 k-points, bands at 4 k-points): 13 s on 16 vCPUs (Intel Xeon).", "HSE06 single point (10 atoms, 16 k-points): 7 s on 16 vCPUs (AMD EPYC).", "HSE06+SOC single point (10 atoms, 16 k-points): 23 s on 16 vCPUs (AMD EPYC).", "Together these used 11 vCPU-minutes."]}}